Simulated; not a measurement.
{"formula": "NiTiO3", "space_group": "R-3", "property": "dielectric response", "method": {"name": "PBEsol+U (U = 6.2 eV on Ni) perturbation theory, at 0 K, in its magnetic order", "program": "dft", "known_error": "In our tests of PBEsol on magnetic insulators, nearly all with a U, the electronic permittivity was typically 17% above the measured one (17 crystals, whose mean errors ran from 5 to 40%), and the static one typically 15% off, mostly too high, and at worst by about 43% (19, many measured at room temperature)."}, "notes": ["The indices and the reflectance, at normal incidence, hold well below the gap and above the vibrations, and the polarisability is by Clausius and Mossotti's relation. A single permittivity is a mean over directions, and the single index and the reflectance follow from the mean electronic permittivity. The principal indices are listed lowest first, and the birefringence is their spread.", "Tensors have x along a and y in the plane of a and b, and a Born tensor is that of the atom at its site's listed position, with a row for each direction of the field.", "The listed frequencies are harmonic, at Γ and transverse, with each degenerate set given once. Stability away from Γ wasn't calculated.", "The remaining notes are on the crystal's structure and ground state.", "In our tests on oxides of divalent Mn or Ni, the gap in r²SCAN with a U was mostly too narrow, by up to 1.8 eV.", "r²SCAN+U can choose the wrong magnetic order, or give one to a crystal that really has none."], "values": {"static_permittivity": 20.1, "electronic_permittivity": 5.96, "ionic_permittivity": 14.2, "refractive_index": 2.44, "principal_refractive_indices": [2.31, 2.503, 2.503], "birefringence": 0.193, "reflectance_below_the_gap": 0.175, "electronic_polarisability_Å3_per_formula_unit": 7.47, "static_permittivity_tensor": [[23.0, 0, 0], [0, 23.0, 0], [0, 0, 14.3]], "electronic_permittivity_tensor": [[6.27, 0, 0], [0, 6.27, 0], [0, 0, 5.34]], "born_charges_e": [{"site": "Ni", "mean": 2.4, "tensor": [[2.27, -0.07, 0], [0.07, 2.27, 0], [0, 0, 2.66]]}, {"site": "Ti", "mean": 5.1, "tensor": [[5.82, 0.01, 0], [-0.01, 5.82, 0], [0, 0, 3.65]]}, {"site": "O", "mean": -2.5, "tensor": [[-3.4, 0.61, -0.7], [0.58, -1.99, -0.34], [-0.7, -0.33, -2.11]]}], "infrared_active_frequencies_cm-1": [232, 279, 296, 366, 416, 488, 535, 677], "permittivity_that_each_adds": [0.56, 1.87, 6.69, 0.17, 1.64, 0.77, 2.27, 0.19], "other_optical_frequencies_cm-1": [191, 225, 240, 282, 330, 378, 454, 464, 610, 701], "highest_polar_longitudinal_frequency_cm-1": 760}, "measured": ["The measured highest Raman-active phonon that isn't an LO mode is about 705 cm⁻¹, by Raman spectroscopy (quoted by Chen et al., Materials, 2022).", "A measured frequency includes anharmonicity, which a harmonic one leaves out, and a mode that the measurement doesn't see can lie higher.", "Measured: highest zone-centre phonon 705 cm⁻¹ (powder, Raman spectroscopy).", "Measured: static permittivity 18 (ceramic)."], "structure": {"cell": {"a": 5.042, "c": 13.797}, "sites": [["Ni", "6c", 0, 0, 0.1496], ["Ti", "6c", 0, 0, 0.356], ["O", "18f", 0.0157, 0.7015, 0.2533]], "relaxed_in": "r²SCAN+U (U = 2.4 eV on Ni and 1.4 eV on Ti)", "starting_structure": "a measured one from the Crystallography Open Database"}, "ground_state": {"method": "r²SCAN+U", "program": "dft", "energy_above_hull_meV_per_atom": 0, "magnetic_order": "antiferromagnetic"}, "notes_on_the_results": {"notes": ["Perturbation theory here doesn't take r²SCAN+U with spin, so the crystal was relaxed again in PBEsol+U, with a U of 6.2 eV on Ni. These results are for that crystal, and the structure that is given is the one from which it began. The new cell is 0.7% smaller, and its gap on the k-mesh is 3.05 eV.", "Of the 14.2 that the ions add to the mean permittivity, 6.69 comes from the vibration at 296 cm⁻¹ (kinetic energy 80% O and 14% Ni), 2.27 from that at 535 cm⁻¹ (86% O and 14% Ti) and 1.87 from that at 279 cm⁻¹ (53% Ni and 44% O). The lowest vibration that adds 0.1 or more is at 232 cm⁻¹ (46% Ni and 45% Ti), and adds 0.56. The polar vibrations' mean frequency, weighted by what each adds and taken over inverse squares, is 326 cm⁻¹.", "The lowest optical vibration's kinetic energy is 79% Ni and 19% Ti, and the highest one's 98% O.", "The structure's symmetry forbids piezoelectricity."]}, "run_times": {"this_property": ["PBEsol+U single point (20 atoms, 49 k-points, spin-polarised): 14 s on 4 vCPUs (Intel Xeon).", "PBEsol+U single point (20 atoms, 242 k-points, spin-polarised): 32 s on 16 vCPUs (Intel Xeon).", "PBEsol+U relaxation (20 atoms, 49 k-points, spin-polarised, 7 steps): 14 s on 16 vCPUs (Intel Xeon).", "PBEsol+U single point with band energies, 3 runs (20 atoms, 242 k-points, spin-polarised): from 12 s (bands at 48 k-points) to 17 s (bands at 31 k-points) on 16 vCPUs, summing to 45 s.", "PBEsol+U DFPT Γ-point phonons, permittivity and Born charges with their ground state (20 atoms, 49 k-points, 128-point k-mesh for the field's response in a reduced basis, spin-polarised): 10 min on 16 vCPUs (Intel Xeon).", "Together these used 3.1 vCPU-hours."]}}